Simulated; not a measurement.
{"formula": "K2NaGaAs2", "space_group": "Ibam", "property": "Seebeck coefficient against doping and temperature", "of": {"carriers": "electrons"}, "method": {"name": "Boltzmann equation at a constant relaxation time, on HSE06's bands with spin–orbit coupling, as our own script fitted them to its levels and r²SCAN's", "program": "The DFT code and BoltzTraP2 26.3.1", "known_error": "In our only tests with gaps over 1 eV in r²SCAN, on three oxides and TiCoSb, whose gaps reach 2.2 eV, it fell short of all 14 measured coefficients, typically by a third."}, "notes": ["BoltzTraP2 interpolated the bands from 177 k-points that symmetry leaves distinct, and misses further points near the edges by about 4 meV.", "Each mass is that of one parabolic band with as many electrons and the same conductivity or Seebeck coefficient.", "The values without an axis are for grains of all orientations side by side.", "While one sign of carrier conducts, the coefficient depends on how the relaxation time changes with energy, and not on its length. The second set of values has scattering in proportion to the density of states, which in doped crystals missed measurements by more, nearly always falling short, and sometimes had the wrong sign.", "Doping only moves the Fermi level in the static crystal's bands, which is crude at 10²¹ per cm³. Phonon drag and polarons are left out, and whether the crystal can be so doped or so heated isn't calculated.", "The remaining notes are on the crystal's structure and ground state.", "The gap in r²SCAN+rVV10 is typically 20 to 30% too narrow, by our tests."], "caution": "Some of these results are doubtful; see the notes after them.", "structure": {"cell": {"a": 6.671, "b": 14.743, "c": 6.535}, "sites": [["K", "8j", 0.2401, 0.1727, 0], ["Na", "4a", 0, 0, 0.25], ["Ga", "4b", 0.5, 0, 0.25], ["As", "8j", 0.2032, 0.4046, 0]], "relaxed_in": "r²SCAN+rVV10", "starting_structure": "a measured one from the Crystallography Open Database"}, "values": {"net_doping_per_cm3": [1e+18, 1e+19, 1e+20, 1e+21], "seebeck_coefficient_microvolt_per_K": {"300 K": [-258, -100, -86, -71], "600 K": [-411, -242, -171, -108], "900 K": [-574, -387, -246, -133]}, "seebeck_coefficient_with_scattering_by_density_of_states_microvolt_per_K": {"300 K": [-208, -52, 74, 2], "600 K": [-306, -123, 23, 18], "900 K": [-406, -212, -43, 20]}, "seebeck_coefficient_by_axis_microvolt_per_K": {"a": {"300 K": [-258, -99, -80, -59], "600 K": [-403, -233, -157, -97], "900 K": [-558, -370, -229, -125]}, "b": {"300 K": [-259, -102, -78, -41], "600 K": [-402, -230, -143, -67], "900 K": [-540, -350, -203, -89]}, "c": {"300 K": [-257, -100, -96, -90], "600 K": [-425, -261, -202, -128], "900 K": [-610, -423, -281, -152]}}, "conductivity_over_relaxation_time_1e18_per_ohm_m_s": {"300 K": [0.17, 1.6, 8.0, 40], "600 K": [0.12, 1.1, 6.6, 38], "900 K": [0.069, 0.66, 5.3, 35]}, "conductivity_over_relaxation_time_by_axis_1e18_per_ohm_m_s": {"a": {"300 K": [0.17, 1.6, 7.6, 32], "600 K": [0.12, 1.1, 6.1, 30], "900 K": [0.065, 0.61, 4.7, 28]}, "b": {"300 K": [0.16, 1.5, 7.4, 26], "600 K": [0.11, 1.0, 5.7, 23], "900 K": [0.058, 0.55, 4.0, 20]}, "c": {"300 K": [0.18, 1.7, 9.0, 61], "600 K": [0.13, 1.2, 8.1, 60], "900 K": [0.086, 0.83, 7.1, 57]}}, "undoped_seebeck_coefficient_microvolt_per_K": {"900 K": -804}, "undoped_seebeck_coefficient_with_scattering_by_density_of_states_microvolt_per_K": {"900 K": -888}, "undoped_seebeck_coefficient_by_axis_microvolt_per_K": {"a": {"900 K": -623}, "b": {"900 K": -964}, "c": {"900 K": -854}}, "undoped_conductivity_over_relaxation_time_1e18_per_ohm_m_s": {"900 K": 0.00026}, "undoped_conductivity_over_relaxation_time_by_axis_1e18_per_ohm_m_s": {"a": {"900 K": 0.00027}, "b": {"900 K": 0.0002}, "c": {"900 K": 0.00032}}, "undoped_carriers_of_each_sign_per_cm3": {"900 K": 3400000000000000.0}, "fermi_level_above_the_conduction_band_bottom_eV": {"300 K": [-0.01, 0.1, 0.24, 0.4], "600 K": [-0.1, 0.04, 0.19, 0.38], "900 K": [-0.26, -0.08, 0.12, 0.35]}, "conductivity_mass_in_electron_masses": {"300 K": [0.16, 0.18, 0.35, 0.7], "600 K": [0.23, 0.26, 0.43, 0.75], "900 K": [0.41, 0.42, 0.54, 0.81]}, "seebeck_mass_in_electron_masses": {"300 K": [0.16, 0.17, 0.65, 2.4], "600 K": [0.26, 0.32, 0.8, 2.0], "900 K": [0.62, 0.67, 1.0, 1.7]}, "highest_power_factor_over_relaxation_time_1e10_W_per_m_K2_s": {"300 K": 20, "600 K": 44, "900 K": 61}, "doping_at_that_power_factor_per_cm3": {"300 K": 1e+21, "600 K": 9e+20, "900 K": 9e+20}, "seebeck_coefficient_at_that_power_factor_microvolt_per_K": {"300 K": -71, "600 K": -113, "900 K": -142}, "with_a_coefficient_of_at_least_100_microvolt_per_K": {"highest_power_factor_over_relaxation_time_1e10_W_per_m_K2_s": {"300 K": 1.6}, "doping_at_that_power_factor_per_cm3": {"300 K": 6e+18}, "seebeck_coefficient_at_that_power_factor_microvolt_per_K": {"300 K": -126}}, "gap_of_these_bands_eV": 1.65}, "ground_state": {"method": "r²SCAN+rVV10", "program": "dft", "energy_above_hull_meV_per_atom": 0, "magnetic_order": "none"}, "notes_on_the_results": {"notes": ["The bands are r²SCAN's, corrected by a fit to HSE06's own levels at 36 k-points. Near the edges the fit misses a point that is left out of it by about 4 meV, on average.", "The bands have a gap of 1.65 eV, against a gap of 1.46 eV in r²SCAN with spin–orbit coupling.", "Within 0.3 eV of their bottom, the conduction bands have minima at Γ (one valley) and at a point near k = (0, 1, 0.27) (2 valleys, 0.21 eV higher). Here k is in the reciprocal axes of the conventional cell. Valleys with a barrier of under 15 meV between them count as one.", "The undoped values hang on the gap, and the coefficient above all on the assumption that electrons and holes have the same relaxation time. At 900 K they hold only for a perfect crystal, since a real one's defects can outnumber so few carriers. At 900 K the coefficient can be tens of μV/K off, since the sums count no state over 18 kT from the Fermi level. At 300 and 600 K the gap is too wide for the sums to give them.", "The highest power factor is sought among the dopings of 10¹⁷ to 10²¹ per cm³ that give the coefficient the carriers' own sign, and leave the Fermi level within 0.5 eV of the gap. At 300 K it is still rising at one of those limits. At 300 K its coefficient is under 100 μV/K in size, so the carriers' own conduction of heat would leave a poor thermoelectric."]}, "run_times": {"this_property": ["r²SCAN single point, 2 runs (12 atoms): 12 s (32 k-points) and 17 s (128 k-points) on 4 vCPUs (AMD EPYC).", "r²SCAN single point with band energies (12 atoms, 32 k-points, bands at 60 k-points): 8 s on 16 vCPUs (AMD EPYC).", "r²SCAN single point with band energies (12 atoms, 32 k-points, bands at 19 k-points): 10 s on 4 vCPUs (AMD EPYC).", "r²SCAN+SOC single point with band energies, 9 runs (12 atoms, 32 k-points): from 5 s (bands at 5 k-points) to 43 s (bands at 94 k-points) on 16 vCPUs, summing to 2.9 min.", "Gaussian-process model of a hybrid's correction to the bands, 3 runs: 1 s each on 4 vCPUs (AMD EPYC), summing to 3 s.", "HSE06+SOC single point with band energies, 3 runs (12 atoms, 16 k-points, light settings): from 57 s (bands at 12 k-points) to 2.5 min (bands at 9 k-points) on 16 vCPUs, summing to 5.2 min.", "BoltzTraP2, band interpolation and Boltzmann transport (12 atoms, 9 bands, 177 irreducible k-points): 6 s on 4 vCPUs (AMD EPYC).", "BoltzTraP2, band interpolation and search for valleys (12 atoms, 9 bands, 177 irreducible k-points): 5 s on 4 vCPUs (AMD EPYC).", "Together these used 2.2 vCPU-hours."]}}